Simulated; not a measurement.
{"formula": "C6H18N4O4", "space_group": "P2_1/c", "property": "spin–orbit splittings at the band edges", "method": {"name": "r²SCAN with spin–orbit coupling", "program": "dft", "known_error": "In our tests on 11 semiconductors with no atom heavier than tellurium, r²SCAN's split-off energies were typically 5% under the measured ones (in Carrier and Wei, arXiv:cond-mat/0403409), while its gaps are usually too narrow, and its spin splittings have had only one test against measurement (Sakano et al., arXiv:1205.3005)."}, "notes": ["The bands, and so the gap, were made self-consistent with spin–orbit coupling, with no atom moved.", "The crystal has an inversion, which with time reversal keeps every level twofold, so no band's spins are split.", "Coordinates of k are in the reciprocal axes of the conventional cell.", "The remaining notes are on the crystal's structure and ground state.", "In a crystal of molecules, the gap in r²SCAN+rVV10 was typically 35 to 45% narrower than by G₀W₀ in our tests."], "values": {"r²SCAN_gap_without_the_coupling_eV": 5.96, "r²SCAN_gap_with_the_coupling_eV": 5.96, "valence_top_at": "Γ", "conduction_bottom_at": "near k = (0, 0.42, 0)", "valence_spin_splitting_meV": 0, "valence_spin_splitting_coefficient_α_eV_Å": 0, "conduction_spin_splitting_meV": 0, "conduction_spin_splitting_coefficient_α_eV_Å": 0}, "structure": {"cell": {"a": 5.13, "b": 7.079, "c": 14.175, "beta": 100.08}, "sites": [["C", "4e", 0.0395, 0.0619, 0.0441], ["C", "4e", 0.1916, 0.5951, 0.4042], ["C", "4e", 0.452, 0.1065, 0.3597], ["H", "4e", 0.1132, 0.1981, 0.0231], ["H", "4e", 0.146, 0.6492, 0.8497], ["H", "4e", 0.1373, 0.6021, 0.1197], ["H", "4e", 0.2016, -0.0049, 0.0936], ["H", "4e", 0.2538, 0.0376, 0.8756], ["H", "4e", 0.236, 0.2036, 0.2363], ["H", "4e", 0.2846, 0.5161, 0.0257], ["H", "4e", 0.3609, 0.6528, 0.4539], ["H", "4e", 0.4176, 0.7064, 0.26], ["O", "4e", 0.1243, 0.7212, 0.3242], ["O", "4e", 0.2514, 0.0661, 0.397], ["N", "4e", 0.3031, 0.5681, 0.0936], ["N", "4e", 0.4235, 0.1877, 0.2732]], "relaxed_in": "r²SCAN+rVV10", "starting_structure": "a measured one from the Crystallography Open Database"}, "ground_state": {"method": "r²SCAN+rVV10", "program": "dft", "energy_above_hull_meV_per_atom": 73, "magnetic_order": "none"}, "notes_on_the_results": {"notes": ["Without the coupling, neither edge is a threefold level that lies clear of the other bands, so no split-off energy is given.", "The remaining notes are on the crystal's structure and ground state.", "Its volume ends 8% smaller than in the measured structure from which it began. The calculation leaves out thermal and zero-point expansion."]}, "run_times": {"this_property": ["r²SCAN single point, 2 runs (64 atoms): 10 s (24 k-points) and 15 s (84 k-points) on 16 vCPUs (AMD EPYC).", "r²SCAN single point with band energies, 3 runs (64 atoms, 24 k-points): from 8 s (bands at 9 k-points) to 15 s (bands at 53 k-points) on 16 vCPUs (AMD EPYC), summing to 35 s.", "r²SCAN+SOC single point with band energies (64 atoms, 24 k-points, with a search for the band edges over many further k-points): 37 s on 16 vCPUs (Intel Xeon).", "Together these used 26 vCPU-minutes."]}}